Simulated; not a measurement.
{"formula": "FeNi3", "space_group": "I4/mmm", "property": "dilute substitutional solute", "of": {"solute": "Sb"}, "method": {"name": "r²SCAN supercell, relaxed in a fixed cell and corrected for its strain", "program": "dft", "known_error": "In pure non-magnetic metals, plain r²SCAN missed 22 measured heats of solution by 0.13 eV on average and up to 0.5, 32 changes of volume by 0.6 Å³ and up to 3.8, with transition metals' the worst, and 18 bindings with a vacancy by 0.07 eV and up to 0.2, and all three heats at saturation were 0.3 to 0.7 eV too high; no compound was checked; no magnet was checked in this functional."}, "notes": ["One atom of Sb took the place of one of Fe or Ni in a ferromagnetic supercell of 64 atoms that repeats every 9.9 Å, and the atoms were relaxed in the fixed cell. Each of three unlike sites was calculated.", "An element's sites are numbered in the order in which the structure lists them.", "The remaining notes are on the crystal's structure and ground state.", "r²SCAN puts the magnetic metals Cr, Fe and Co too low in energy beside many of their compounds, so one that has been made can seem unstable, most of all where that element is among its competing phases.", "r²SCAN can give a metal moments that are too large, or that the real one lacks, and can choose the wrong order."], "values": {"replaces": "Fe", "heat_of_solution_from_its_element_eV": 0.29, "chemical_potential_of_the_replaced_atom_for_that_heat_from_its_element_eV": -0.24, "heat_of_solution_at_saturation_eV": 0.75, "change_of_volume_Å3_per_solute_atom": 7.6}, "structure": {"cell": {"a": 3.514, "c": 7.02}, "sites": [["Fe", "2a", 0, 0, 0], ["Ni", "2b", 0, 0, 0.5], ["Ni", "4d", 0, 0.5, 0.25]], "relaxed_in": "r²SCAN", "starting_structure": "a calculated one from the Materials Project"}, "ground_state": {"method": "r²SCAN", "program": "dft", "energy_above_hull_meV_per_atom": 32, "magnetic_order": "ferromagnetic"}, "notes_on_the_results": {"notes": ["Its heat of solution on Fe is 0.29 eV, counted from rhombohedral Sb (space group R-3m). That is for the growth of the host that favours the solute most, with a chemical potential, counted from the element at 0 K, of −0.24 eV for Fe, in equilibrium with solid Fe₃Ni₇ from Alexandria and solid FeNi₅ from Alexandria. The heat would be 0.68 eV on Ni1 and 0.80 eV on Ni2, in the growth that favours each. At saturation the heat on Fe is 0.75 eV, with chemical potentials, counted from the elements at 0 K, of −0.46 eV for Sb and −0.24 eV for Fe, in equilibrium with solid Fe₃Ni₇ from Alexandria, solid FeNi₅ from Alexandria and solid NiSb from the Materials Project. That heat depends on how stable solid Fe₃Ni₇ and solid FeNi₅ really are, for which only a predicted structure was used. The higher the heat at saturation, the less dissolves.", "With the Sb on Fe, relaxing moves the nearest atoms: 12 Ni by 0.07 Å outwards. The Sb stays on the site, and as nearest neighbours has 12 Ni at 2.55 Å. By the cell's stress and the host's bulk modulus, each atom of Sb would swell the crystal by 7.6 Å³, or 70% of a mean atom's volume. For the fixed cell's strain, 0.03 eV has been taken off its energy there. For a large misfit, larger cells changed the heats by up to 0.2 eV in our three tests, and may change them by more. The Sb has next to no moment. It changes the crystal's net moment by −4.90 μB.", "On Ni1 the Sb would change the volume by +9.7 Å³, and has 8 Ni at 2.54 Å and 4 Fe at 2.61 Å. On Ni2 it would change the volume by +9.8 Å³, and has 8 Ni at 2.53 Å and 4 Fe at 2.63 Å.", "No site between the atoms was calculated. Each cell was relaxed again after the Sb had been pushed 0.3 Å off its place, so that no symmetry could hold it. That gained no more than 0.02 eV. A lower form may still have been missed. Zero-point motion and the entropy of vibrations are left out.", "The remaining notes are on the crystal's structure and ground state.", "The crystal lies 32 meV per atom above another structure of this formula, a measured one (COD 9013941) in space group Pm-3m."]}, "run_times": {"this_property": ["Choice of a supercell: 4 s on 16 vCPUs (Intel Xeon).", "r²SCAN single point, 6 runs (spin-polarised): from 26 s (4 atoms, 3,072 k-points) to 2.9 min (64 atoms, 192 k-points) on 16 vCPUs (AMD EPYC), summing to 8.9 min.", "r²SCAN relaxation in a fixed cell, 9 runs (64 atoms, 3×3×3 k-mesh, spin-polarised): from 35 s (4 steps) to 11 min (5 steps) on 16 vCPUs, summing to 32 min.", "Together these used 11 vCPU-hours.", "Its runs, timed or not, include those on the perfect crystal, but not any shared ones behind its elements' energies and its competing phases."]}}